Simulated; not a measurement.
{"formula": "TiPt14Cu", "space_group": "P4/mmm", "property": "plasma frequency and Fermi velocity", "method": {"name": "r²SCAN", "program": "The DFT code and BoltzTraP2 26.3.1", "known_error": "In our tests on 28 metals, its plasma frequencies missed the measured ones by 13% in the median and were mostly too high, most of all in the magnets Fe and FeSn, at 1.7 and 2.6 times the measured."}, "notes": ["BoltzTraP2 interpolated the bands from 1443 irreducible k-points. The sums over the Fermi surface are at 300 K, without spin–orbit coupling. The plasma frequency is Drude's, unscreened. All electrons are taken to have one mean free path λ, which isn't calculated. Correlations that make electrons heavier are left out."], "values": {"plasma_frequency_eV": 4.6, "rms_fermi_velocity_1e5_m_per_s": 3.17, "resistivity_times_mean_free_path_1e-16_ohm_m2": 8.23, "lowest_plasma_frequency_eV": 4.17, "highest_plasma_frequency_eV": 4.81, "resistivity_times_mean_free_path_along_best_axis_1e-16_ohm_m2": 7.77, "resistivity_times_mean_free_path_along_worst_axis_1e-16_ohm_m2": 9.34}, "structure": {"cell": {"a": 5.53, "c": 7.858}, "sites": [["Ti", "1a", 0, 0, 0], ["Pt", "1b", 0, 0, 0.5], ["Pt", "1d", 0.5, 0.5, 0.5], ["Pt", "2e", 0, 0.5, 0.5], ["Pt", "2f", 0, 0.5, 0], ["Pt", "8r", 0.2493, 0.2493, 0.242], ["Cu", "1c", 0.5, 0.5, 0]], "relaxed_in": "r²SCAN", "starting_structure": "a calculated one from the Alexandria database"}, "ground_state": {"method": "r²SCAN", "program": "dft", "energy_above_hull_meV_per_atom": 37, "magnetic_order": "none"}, "notes_on_the_results": {"notes": ["The plasma frequency is 4.81 eV in the ab plane and 4.17 along c, with a root mean square of 4.60. On their own k-mesh, these sums have 1.21 states per eV and atom at the Fermi level.", "The resistivity times λ is 7.77 × 10⁻¹⁶ Ω m² in the ab plane and 9.34 along c, with a harmonic mean of 8.23."]}, "run_times": {"this_property": ["r²SCAN single point with band energies, 11 runs (16 atoms, 245 k-points): from 18 s (bands at 40 k-points) to 74 s (bands at 320 k-points) on 16 vCPUs, summing to 7.6 min.", "BoltzTraP2, band interpolation and Boltzmann transport, 5 runs (16 atoms, 18 bands): from 6 s (40 irreducible k-points) to 31 s (1,443 irreducible k-points) on 4 vCPUs (AMD EPYC), summing to 60 s.", "Together these used 2.1 vCPU-hours."]}}